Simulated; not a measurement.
{"series": "H₂O splitting across In–O in amorphous films", "what_changes": "the film", "about": "These values are gathered from the members' own records, and the series may have further members that aren't given here. A pair of members is compared in the methods that have both. The methods disagree on it if two put it in opposite orders, each by more than any stated margin, and it's otherwise too close to tell if one is within that margin. Signs are counted likewise. A percentage is null where the mean size is within the margin. Agreement between methods doesn't show that they're right.", "quantities": [{"quantity": "the lowest top over the free gas, in eV", "methods_and_checks": ["Plane-wave PAW DFT in VASP 6.6.1, at Γ, in periodic amorphous cells with no surface, which a learned potential quenched or annealed and DFT relaxed. The learned potential PET-MAD searched the bonds, and r²SCAN+rVV10 repeated a few. The other methods are single points at its structures. A molecule H–Y splits across a bond M–X, to give M–Y and X–H. It reacts, with no second one to help it, and energies have no zero-point term. A top is a path's highest saddle, and its barrier counts from the lowest minimum found before it, inside the film. A lowest value is among the few bonds that DFT repeated, and a typical one is a mean over about three near the potential's median. Energies over the free gas include the strain of making room in a cell of fixed volume, which a surface would spare, and which can outweigh the bonds' own energies in a dense film or for a large molecule. At a metal, Y usually ends among several cations, of which M is only one and needn't be the nearest, so a film's different bonds can give much the same products. In a silicate X may have no second Si, so that the reaction there cuts no bridge between two Si. These reactions missed our thin check against measurements: the lowest energies of reaction were about 1.1 eV (530%) too low, the measured ones lay between our lowest and typical ones, and one of three orders was wrong. In small molecules all four functionals put such tops about 0.2 eV (15%) under CCSD(T)'s, so their agreement doesn't bound the error. A typical value is also unsure by about 0.2 eV (11 to 27%), from the choice of bonds. In films with a metal, a harder search moved values by up to 0.4 eV (about half their size), and a large molecule's typical ones by far more."], "members": [{"member": "amorphous InGaZnO₄", "note": "Of the 6 bonds studied, the molecule falls apart with no barrier once it's put there at 1. The lowest start with no barrier lies about 0.0 eV under the free gas, in r²SCAN+rVV10. M and X stay bonded.", "r²SCAN+rVV10": -0.21, "r²SCAN": 0.08, "rev-vdW-DF2": 0.09, "PBE0-D3(BJ)": -0.08}, {"member": "amorphous In₂O₃", "note": "Of the 5 bonds studied, the molecule falls apart with no barrier once it's put there at 2. The lowest start with no barrier lies about 1.3 eV over the free gas, in r²SCAN+rVV10. M and X stay bonded.", "r²SCAN": 0.33, "rev-vdW-DF2": 0.4, "PBE0-D3(BJ)": 0.13}]}, {"quantity": "the barrier at the bond with the lowest top, in eV", "methods_and_checks": ["Plane-wave PAW DFT in VASP 6.6.1, at Γ, in periodic amorphous cells with no surface, which a learned potential quenched or annealed and DFT relaxed. The learned potential PET-MAD searched the bonds, and r²SCAN+rVV10 repeated a few. The other methods are single points at its structures. A molecule H–Y splits across a bond M–X, to give M–Y and X–H. It reacts, with no second one to help it, and energies have no zero-point term. A top is a path's highest saddle, and its barrier counts from the lowest minimum found before it, inside the film. A lowest value is among the few bonds that DFT repeated, and a typical one is a mean over about three near the potential's median. Energies over the free gas include the strain of making room in a cell of fixed volume, which a surface would spare, and which can outweigh the bonds' own energies in a dense film or for a large molecule. At a metal, Y usually ends among several cations, of which M is only one and needn't be the nearest, so a film's different bonds can give much the same products. In a silicate X may have no second Si, so that the reaction there cuts no bridge between two Si. These reactions missed our thin check against measurements: the lowest energies of reaction were about 1.1 eV (530%) too low, the measured ones lay between our lowest and typical ones, and one of three orders was wrong. In small molecules all four functionals put such tops about 0.2 eV (15%) under CCSD(T)'s, so their agreement doesn't bound the error. A typical value is also unsure by about 0.2 eV (11 to 27%), from the choice of bonds. In films with a metal, a harder search moved values by up to 0.4 eV (about half their size), and a large molecule's typical ones by far more."], "members": [{"member": "amorphous InGaZnO₄", "note": "Of the 6 bonds studied, the molecule falls apart with no barrier once it's put there at 1. M and X stay bonded.", "r²SCAN+rVV10": 0.11, "r²SCAN": 0.11, "rev-vdW-DF2": 0.09, "PBE0-D3(BJ)": 0.13}, {"member": "amorphous In₂O₃", "note": "Of the 5 bonds studied, the molecule falls apart with no barrier once it's put there at 2. M and X stay bonded.", "r²SCAN+rVV10": 0.46, "r²SCAN": 0.47, "rev-vdW-DF2": 0.46, "PBE0-D3(BJ)": 0.54}], "agreement": {"margin": 0.1, "all methods": {"on_each_member's_sign": {"agree": 1, "disagree": 0, "too_close_to_tell": 1}, "on_each_pair's_order": {"agree": 1, "disagree": 0}}, "r²SCAN against r²SCAN+rVV10": {"on_each_member's_sign": {"agree": 2, "disagree": 0}, "on_each_pair's_order": {"agree": 1, "disagree": 0}, "mean_difference": 0.005, "mean_absolute_difference_as_percent_of_the_mean_size": 1.8, "mean_absolute_difference_in_changes_between_members_as_percent_of_their_mean_size": 2.9}, "rev-vdW-DF2 against r²SCAN+rVV10": {"on_each_member's_sign": {"agree": 1, "disagree": 0, "too_close_to_tell": 1}, "on_each_pair's_order": {"agree": 1, "disagree": 0}, "mean_difference": -0.01, "mean_absolute_difference_as_percent_of_the_mean_size": 3.5, "mean_absolute_difference_in_changes_between_members_as_percent_of_their_mean_size": 5.7}, "PBE0-D3(BJ) against r²SCAN+rVV10": {"on_each_member's_sign": {"agree": 2, "disagree": 0}, "on_each_pair's_order": {"agree": 1, "disagree": 0}, "mean_absolute_difference_as_percent_of_the_mean_size": 17.5, "mean_absolute_difference_in_changes_between_members_as_percent_of_their_mean_size": 17.1}}}, {"quantity": "the lowest energy of reaction, in eV", "methods_and_checks": ["Plane-wave PAW DFT in VASP 6.6.1, at Γ, in periodic amorphous cells with no surface, which a learned potential quenched or annealed and DFT relaxed. The learned potential PET-MAD searched the bonds, and r²SCAN+rVV10 repeated a few. The other methods are single points at its structures. A molecule H–Y splits across a bond M–X, to give M–Y and X–H. It reacts, with no second one to help it, and energies have no zero-point term. A top is a path's highest saddle, and its barrier counts from the lowest minimum found before it, inside the film. A lowest value is among the few bonds that DFT repeated, and a typical one is a mean over about three near the potential's median. Energies over the free gas include the strain of making room in a cell of fixed volume, which a surface would spare, and which can outweigh the bonds' own energies in a dense film or for a large molecule. At a metal, Y usually ends among several cations, of which M is only one and needn't be the nearest, so a film's different bonds can give much the same products. In a silicate X may have no second Si, so that the reaction there cuts no bridge between two Si. These reactions missed our thin check against measurements: the lowest energies of reaction were about 1.1 eV (530%) too low, the measured ones lay between our lowest and typical ones, and one of three orders was wrong. In small molecules all four functionals put such tops about 0.2 eV (15%) under CCSD(T)'s, so their agreement doesn't bound the error. A typical value is also unsure by about 0.2 eV (11 to 27%), from the choice of bonds. In films with a metal, a harder search moved values by up to 0.4 eV (about half their size), and a large molecule's typical ones by far more."], "members": [{"member": "amorphous InGaZnO₄", "note": "M and X stay bonded.", "r²SCAN+rVV10": -0.8, "r²SCAN": -0.51, "rev-vdW-DF2": -0.43, "PBE0-D3(BJ)": -0.65}, {"member": "amorphous In₂O₃", "note": "M and X stay bonded.", "r²SCAN": -0.41, "rev-vdW-DF2": -0.27, "PBE0-D3(BJ)": -0.75}]}, {"quantity": "a typical energy of reaction, in eV", "methods_and_checks": ["Plane-wave PAW DFT in VASP 6.6.1, at Γ, in periodic amorphous cells with no surface, which a learned potential quenched or annealed and DFT relaxed. The learned potential PET-MAD searched the bonds, and r²SCAN+rVV10 repeated a few. The other methods are single points at its structures. A molecule H–Y splits across a bond M–X, to give M–Y and X–H. It reacts, with no second one to help it, and energies have no zero-point term. A top is a path's highest saddle, and its barrier counts from the lowest minimum found before it, inside the film. A lowest value is among the few bonds that DFT repeated, and a typical one is a mean over about three near the potential's median. Energies over the free gas include the strain of making room in a cell of fixed volume, which a surface would spare, and which can outweigh the bonds' own energies in a dense film or for a large molecule. At a metal, Y usually ends among several cations, of which M is only one and needn't be the nearest, so a film's different bonds can give much the same products. In a silicate X may have no second Si, so that the reaction there cuts no bridge between two Si. These reactions missed our thin check against measurements: the lowest energies of reaction were about 1.1 eV (530%) too low, the measured ones lay between our lowest and typical ones, and one of three orders was wrong. In small molecules all four functionals put such tops about 0.2 eV (15%) under CCSD(T)'s, so their agreement doesn't bound the error. A typical value is also unsure by about 0.2 eV (11 to 27%), from the choice of bonds. In films with a metal, a harder search moved values by up to 0.4 eV (about half their size), and a large molecule's typical ones by far more."], "members": [{"member": "amorphous InGaZnO₄", "note": "It's over 3 bonds. M and X stay bonded at 3 of them. ", "r²SCAN+rVV10": 0.7, "r²SCAN": 0.99, "rev-vdW-DF2": 0.97, "PBE0-D3(BJ)": 0.88}, {"member": "amorphous In₂O₃", "note": "It's over 3 bonds. The potential found a path of this reaction's own at only 8 of 24 random bonds. M and X stay bonded at 2 of them. A doubt at one of them: With the gas taken from the path's start, the film relaxes to a form 0.27 eV over its first, so energies over the bare film may be too high by as much, and the barrier off by as much.", "r²SCAN": 0.83, "rev-vdW-DF2": 0.97, "PBE0-D3(BJ)": 0.53}]}]}